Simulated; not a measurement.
{"material": "amorphous Hf₇₀Sc₁₈Al₁₂ oxynitride with 50% N", "nominal_atomic_percent": {"Al": 4.84, "Hf": 28.23, "N": 29.84, "O": 29.84, "Sc": 7.26}, "how_its_cells_were_made": "The learned potential PET-MAD-S 1.6 cooled 6 melts of about 101 atoms (starting temperature 4400 to 4500 K) at 96 to 290 K/ps, with its pressure corrected to DFT's, to 45% of their starting temperature, and then to 300 K in a few ps. VASP, in r²SCAN+rVV10 without spin, then relaxed each glass's atoms and volume at 0 K. Springs kept the hot anions from pairing. So fast a quench leaves more disorder than a real glass has, and the composition may really crystallise or unmix.", "cell": "Number 1 of 6. One cell's values scatter about the glass's.", "atoms_in_the_cell": {"Al": 5, "Hf": 28, "N": 30, "O": 29, "Sc": 7}, "structure": {"method": "A learned potential's quench, last relaxed in r²SCAN+rVV10 by our DFT code.", "cubic_cell_side_angstrom": 10.815, "positions_angstrom": {"Al": [[6.32, 1.62, 2.53], [9.76, 5.46, 10.32], [9.41, 8.2, 0.82], [4.51, 1.85, 5.24], [7.97, 5.84, 5.29]], "Hf": [[8.64, 5.37, 2.44], [2.41, 1.28, 7.63], [3.36, 2.9, 2.42], [0.06, 7.57, 5.12], [6.48, 4.22, 0.22], [3.78, 10.67, 2.32], [9.08, 10.46, 3.61], [0.02, 8.29, 8.67], [0.65, 10.38, 1.44], [2.85, 5.68, 10.39], [10.19, 0.48, 6.56], [1.29, 1.74, 4.35], [5.62, 4.96, 3.37], [1.46, 2.44, 10.37], [4.91, 9.79, 7.76], [6.56, 10.19, 10.72], [5.91, 7.34, 0.54], [0.83, 4.88, 1.66], [2.85, 7.63, 2.67], [9.55, 2.27, 1.76], [5.82, 8.38, 4.0], [9.81, 0.29, 9.61], [6.88, 1.58, 8.53], [2.56, 9.32, 5.66], [2.95, 8.98, 10.12], [10.51, 4.45, 4.86], [5.44, 6.81, 6.61], [2.33, 6.59, 7.34]], "N": [[4.96, 8.69, 9.89], [5.8, 3.07, 9.48], [10.77, 1.25, 0.42], [0.27, 4.19, 10.51], [8.85, 4.56, 6.48], [1.98, 7.37, 9.34], [0.45, 1.51, 8.45], [7.62, 8.46, 0.4], [1.69, 3.67, 3.48], [2.5, 9.35, 1.34], [1.12, 5.67, 5.73], [2.79, 1.33, 1.07], [6.67, 5.8, 1.76], [3.14, 2.36, 9.12], [5.38, 3.11, 1.72], [3.27, 1.22, 3.8], [6.23, 6.49, 4.73], [1.57, 8.33, 4.1], [9.61, 9.85, 7.91], [10.07, 3.92, 2.84], [10.65, 9.33, 10.52], [1.02, 8.22, 6.83], [5.59, 0.26, 1.48], [3.75, 8.08, 6.94], [10.79, 2.58, 5.8], [9.83, 6.36, 1.1], [1.99, 6.48, 1.33], [7.93, 0.78, 10.16], [10.8, 0.81, 3.12], [9.4, 6.26, 4.21]], "O": [[5.29, 0.42, 9.34], [6.08, 5.54, 7.96], [6.07, 1.52, 4.3], [5.84, 2.48, 6.72], [2.81, 10.26, 8.6], [9.87, 6.57, 8.9], [4.46, 3.53, 4.25], [9.83, 9.42, 5.25], [8.53, 0.69, 5.38], [4.95, 8.1, 2.1], [7.39, 4.22, 4.19], [4.01, 0.23, 6.42], [3.11, 2.7, 6.26], [8.07, 1.18, 2.6], [3.8, 5.96, 3.54], [4.83, 5.69, 10.6], [3.97, 5.45, 6.44], [9.9, 9.22, 2.22], [8.67, 1.92, 7.59], [7.91, 7.24, 6.65], [7.49, 9.28, 3.98], [5.91, 8.83, 6.05], [1.35, 0.21, 5.91], [2.77, 4.93, 8.55], [8.13, 4.92, 9.85], [2.57, 3.93, 0.75], [3.98, 9.3, 4.05], [8.12, 3.54, 1.2], [6.82, 10.48, 7.61]], "Sc": [[8.08, 5.75, 8.03], [7.49, 2.51, 5.5], [4.51, 1.82, 10.58], [7.92, 9.31, 6.34], [10.13, 3.27, 7.62], [4.47, 3.8, 7.93], [2.86, 4.65, 4.95]]}}, "density": {"method": "The volume that VASP's r²SCAN+rVV10 gave after the learned potential's quench.", "known_error": "It was 4% from the measured density (root mean square) in 45 oxide glasses and dense films.", "g_per_cm3": 8.31}, "thermal_conductivity": {"method": "Calculated by the harmonic theory of Allen and Feldman, in r²SCAN+rVV10 without spin, by our plane-wave PAW DFT code. That relaxed the cell's atoms again at its volume, to 0.003 eV/Å, and found its force constants by perturbation theory, at 500 eV and Γ. They were interpolated to 4×4×4 wavevectors, with the long-ranged forces of the Born charges. A mode's diffusivity sums its couplings to the others by the heat flux, and we gave that sum's delta function a Gaussian's standard deviation of 1.2 meV, which is four spacings of the lower half of the modes. The modes have Bose–Einstein statistics, and the structure is frozen at every temperature. Anharmonicity, the long free paths of sound waves, any electrons' heat and a film's interfaces are left out.", "known_error": "It usually reads low, and it failed its check on films. For about 55 bulk oxide glasses at room temperature, it gave a median 0.8 of the measured value, and 0.65 to 1.1 for eight in ten. About a quarter of those were measured as diffusivities, which we multiplied by our own heat capacities. For 19 oxide and nitride films the median was 0.8 too, but that range was 0.5 to 1.6, and it predicted the changes between one laboratory's films no better than assuming none. In–Zn and In–Ga–Zn oxides read 0.45 to 0.75, and no oxide of Hf or Zr could be checked. Other temperatures are nearly unchecked, and the cold values can be much lower still, as Si₃N₄'s was at 100 K.", "at_300_k_w_per_m_k": 0.786, "along_x_y_and_z_at_300_k_w_per_m_k": [0.789, 0.807, 0.762], "by_temperature_w_per_m_k": {"100 K": 0.386, "150 K": 0.527, "200 K": 0.639, "250 K": 0.724, "300 K": 0.786, "400 K": 0.867, "500 K": 0.912, "600 K": 0.94}}, "dielectric_response": {"method": "Perturbation theory in r²SCAN+rVV10 by our DFT code, on a shifted 2×2×2 mesh, with the ions' part from the harmonic modes at Γ. One soft mode can dominate that part in a cell.", "known_error": "These weren't themselves checked against measurements. In 356 oxide cells both constants were a median 2% above those of a method in VASP, whose static constant erred by about 25% against measured oxides. That one was 1.6 to 1.8 times too high for five of nine films with much La or Zr, and only 0.4 to 0.6 of the four highest measured constants, those of Nb₂O₅, SrTa₂O₆, LaLuO₃ and a bismuth borate.", "electronic_dielectric_constant": 5.68, "static_dielectric_constant": 20.6, "mean_born_charges_e": {"Al": 3.04, "Hf": 4.65, "N": -3.19, "O": -2.63, "Sc": 3.82}}, "notes_on_the_results": {"remarks": ["1 of the 6 melts showed Bragg peaks at first, and ended amorphous only when cooled again, faster."]}, "run_times": ["r²SCAN+rVV10 relaxation, perturbation theory with a field and Allen–Feldman sums in our DFT code (99 atoms): 850 s on 16 vCPUs (AMD EPYC)."]}